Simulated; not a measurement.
{"formula": "YVSe4", "space_group": "P-1", "property": "phonon spectrum", "method": {"name": "harmonic phonons by finite displacements in r²SCAN+rVV10", "program": "The DFT code for the forces and phonopy 4.13 for the interpolation, with our own scripts for the force constants and sums", "known_error": "In our tests of r²SCAN on insulators without moments, the highest optical frequency at Γ, without any longitudinal shift, was typically 1.3% from the measured one (91 crystals) and the entropy at 298 K 1.2% (62), with nine in ten within about 6 and 4%, but one soft polar mode was 30% too low."}, "notes": ["The force constants are from frozen waves at 8 distinct wavevectors, on a superlattice that is at least 13 Å across.", "The LO–TO splitting is from Born charges and ε∞ found by perturbation theory with r²SCAN.", "The optical frequencies at Γ are without the shift of the longitudinal modes.", "The sums over the modes are given whether or not the crystal survives to each temperature, and leave out anharmonicity and thermal expansion.", "An instability between the calculated wavevectors could be missed, as could a weak one to a uniform strain.", "The Debye temperature is that of a Debye spectrum with the same mean frequency, and can lie far from the usual one, which rests on the sound waves.", "The dispersion's lines are in the reciprocal axes of the conventional cell, and run from Γ up to the wave that doubles the primitive cell. A point with * is interpolated, which is least sure for the lowest branches, and can make a real mode imaginary. At ζ = 0 the longitudinal modes have their shift for that direction.", "Wavevectors q are in the reciprocal axes of the conventional cell.", "The remaining notes are on the crystal's structure and ground state.", "The gap in r²SCAN+rVV10 is typically 20 to 30% too narrow, by our tests."], "values": {"has_imaginary_modes": false, "highest_frequency_cm-1": 425, "optical_frequencies_at_gamma_cm-1": [55, 62, 63, 67, 79, 79, 84, 90, 91, 99, 101, 115, 117, 119, 123, 136, 139, 150, 151, 155, 158, 165, 166, 179, 184, 248, 249, 361, 369, 386, 390, 414, 418], "highest_longitudinal_frequency_at_gamma_cm-1": 425, "frequencies_at_zone_boundary_cm-1": {"q = (0, 0, 1/2)": [16, 21, 39, 52, 59, 63, 65, 79, 82, 82, 88, 92, 98, 103, 116, 116, 122, 123, 136, 138, 148, 151, 153, 159, 165, 166, 178, 187, 248, 248, 364, 365, 389, 391, 417, 417], "q = (0, 1/2, 0)": [25, 33, 38, 47, 49, 58, 61, 83, 90, 93, 93, 99, 103, 111, 117, 118, 123, 126, 132, 143, 145, 150, 152, 161, 165, 167, 176, 185, 245, 246, 372, 375, 388, 390, 414, 415], "q = (0, 1/2, 1/2)": [27, 38, 42, 48, 51, 61, 67, 80, 85, 93, 93, 98, 104, 111, 119, 120, 121, 124, 133, 141, 144, 151, 152, 160, 162, 167, 176, 186, 245, 245, 367, 374, 389, 389, 414, 415], "q = (1/2, 1/2, 0)": [30, 45, 51, 52, 61, 63, 71, 75, 85, 91, 98, 100, 105, 112, 114, 115, 119, 120, 132, 133, 146, 155, 156, 157, 167, 172, 182, 193, 245, 246, 371, 371, 380, 395, 418, 418], "q = (1/2, 1/2, 1/2)": [32, 44, 49, 59, 62, 63, 73, 73, 88, 90, 98, 99, 106, 111, 115, 116, 118, 119, 129, 136, 145, 154, 155, 157, 164, 173, 182, 192, 245, 245, 369, 373, 381, 394, 417, 418], "q = (1/2, 0, 1/2)": [34, 36, 45, 46, 52, 72, 80, 82, 85, 86, 89, 99, 101, 102, 107, 111, 118, 120, 135, 135, 142, 146, 155, 165, 170, 178, 182, 193, 247, 249, 363, 365, 388, 391, 419, 422], "q = (1/2, 0, 0)": [34, 36, 38, 45, 56, 73, 77, 80, 85, 85, 91, 96, 100, 101, 107, 111, 119, 120, 135, 136, 141, 148, 157, 165, 171, 178, 184, 193, 248, 249, 362, 367, 388, 391, 420, 425]}, "dispersion_cm-1": {"(ζ, 0, 0)": {"ζ = 0": [0, 0, 0, 55, 62, 63, 67, 79, 79, 84, 90, 91, 99, 101, 115, 117, 120, 123, 136, 139, 151, 151, 155, 158, 165, 179, 182, 196, 248, 249, 361, 369, 390, 390, 418, 424], "ζ = 1/4*": [16, 20, 40, 54, 56, 67, 72, 76, 83, 86, 87, 91, 99, 102, 111, 119, 120, 122, 136, 136, 144, 149, 156, 163, 168, 179, 183, 194, 248, 249, 362, 368, 389, 390, 419, 424], "ζ = 1/2": [34, 36, 38, 45, 56, 73, 77, 80, 85, 85, 91, 96, 100, 101, 107, 111, 119, 120, 135, 136, 141, 148, 157, 165, 171, 178, 184, 193, 248, 249, 362, 367, 388, 391, 420, 425]}, "(0, ζ, 0)": {"ζ = 0": [0, 0, 0, 55, 62, 63, 67, 79, 79, 84, 91, 92, 99, 101, 115, 117, 119, 123, 139, 143, 151, 153, 155, 162, 165, 168, 179, 186, 248, 249, 369, 375, 387, 390, 414, 418], "ζ = 1/4*": [16, 19, 32, 52, 56, 59, 66, 80, 82, 89, 94, 95, 98, 109, 115, 116, 122, 123, 136, 142, 148, 152, 154, 162, 165, 168, 178, 185, 247, 247, 370, 375, 388, 390, 414, 416], "ζ = 1/2": [25, 33, 38, 47, 49, 58, 61, 83, 90, 93, 93, 99, 103, 111, 117, 118, 123, 126, 132, 143, 145, 150, 152, 161, 165, 167, 176, 185, 245, 246, 372, 375, 388, 390, 414, 415]}, "(0, 0, ζ)": {"ζ = 0": [0, 0, 0, 55, 62, 63, 67, 79, 79, 84, 90, 91, 100, 101, 115, 117, 120, 123, 136, 139, 150, 151, 155, 158, 165, 166, 179, 187, 248, 249, 361, 369, 388, 390, 416, 418], "ζ = 1/4*": [11, 14, 27, 54, 60, 63, 67, 79, 80, 82, 90, 91, 99, 101, 115, 117, 121, 123, 136, 138, 150, 151, 154, 158, 165, 166, 179, 187, 248, 249, 362, 367, 388, 390, 417, 418], "ζ = 1/2": [16, 21, 39, 52, 59, 63, 65, 79, 82, 82, 88, 92, 98, 103, 116, 116, 122, 123, 136, 138, 148, 151, 153, 159, 165, 166, 178, 187, 248, 248, 364, 365, 389, 391, 417, 417]}}, "density_of_states": {"bin_width_cm-1": 25, "percent_of_modes": [1, 8, 10, 15, 16, 10, 12, 7, 0, 6, 0, 0, 0, 0, 6, 6, 6, 0]}, "mean_frequency_cm-1": 164, "mean_frequency_by_element_cm-1": {"Y": 135, "V": 309, "Se": 135}, "debye_temperature_of_the_mean_frequency_K": 314, "widest_gap_cm-1": 112, "branch_groups": [{"branches": 28, "range_cm-1": [0, 196], "kinetic_energy_percent": {"Se": 73, "Y": 21}}, {"branches": 2, "range_cm-1": [245, 249], "kinetic_energy_percent": {"Se": 99}}, {"branches": 4, "range_cm-1": [361, 395], "kinetic_energy_percent": {"V": 71, "Se": 28}}, {"branches": 2, "range_cm-1": [413, 425], "kinetic_energy_percent": {"V": 74, "Se": 25}}], "zero_point_energy_meV_per_atom": 30.5, "vibrational_free_energy_meV_per_atom": {"50 K": 29, "100 K": 24, "200 K": 0, "298 K": -33, "600 K": -180, "1000 K": -434}, "vibrational_entropy_J_per_K_mol_atoms": {"50 K": 6.1, "100 K": 15.3, "200 K": 28.7, "298 K": 37.6, "600 K": 54.4, "1000 K": 67.0}, "isochoric_heat_capacity_J_per_K_mol_atoms": {"50 K": 9.6, "100 K": 16.6, "200 K": 21.6, "298 K": 23.2, "600 K": 24.5, "1000 K": 24.8}, "isochoric_specific_heat_at_298_K_J_per_g_K": 0.306, "mean_on_site_force_constant_N_per_m": {"Y": 111, "V": 343, "Se": 121}, "rms_displacement_along_one_axis_at_298_K_Å": {"Y": 0.127, "V": 0.118, "Se": 0.137}, "rms_displacement_along_one_axis_at_0_K_Å": {"Y": 0.044, "V": 0.044, "Se": 0.049}, "rms_displacement_by_axis_at_298_K_Å": {"Y": {"a": 0.107, "b": 0.126, "c": 0.144}, "V": {"a": 0.107, "b": 0.118, "c": 0.129}, "Se": {"a": 0.13, "b": 0.143, "c": 0.14}}}, "structure": {"cell": {"a": 6.688, "b": 6.987, "c": 7.163, "alpha": 85.69, "beta": 90.3, "gamma": 81.68}, "sites": [["Y", "2i", 0.2033, 0.1986, 0.0611], ["V", "2i", 0.2982, 0.7641, 0.8056], ["Se", "2i", 0.0749, 0.038, 0.7288], ["Se", "2i", 0.1039, 0.5242, 0.7706], ["Se", "2i", 0.4006, 0.7784, 0.1067], ["Se", "2i", 0.4362, 0.2524, 0.3828]], "relaxed_in": "r²SCAN+rVV10", "starting_structure": "a calculated one from the Open Quantum Materials Database"}, "ground_state": {"method": "r²SCAN+rVV10", "program": "dft", "energy_above_hull_meV_per_atom": 119, "magnetic_order": "none"}, "notes_on_the_results": {"notes": ["The zone's boundary is listed only where a wave doubles the cell. The softest mode there has 68% of its kinetic energy on Se, 21% on Y and 11% on V."]}, "run_times": {"this_property": ["r²SCAN+rVV10 single point, 163 runs: from 14 s (12 atoms, 96 k-points) to 3.7 min (24 atoms, 48 k-points) on 16 vCPUs (Intel Xeon), summing to 2.1 h.", "r²SCAN DFPT permittivity and Born charges with their ground state (12 atoms, 90 k-points, further k-points of its own for the field's response): 49 s on 16 vCPUs (Intel Xeon).", "phonopy, phonon spectrum and thermal properties from given force constants (12 atoms): 5 s on 4 vCPUs (AMD EPYC).", "phonopy, phonon density of states from given force constants (12 atoms): 3 s on 4 vCPUs (AMD EPYC).", "phonopy, phonon dispersion from given force constants (12 atoms): 2 s on 4 vCPUs (AMD EPYC).", "Together these used 34 vCPU-hours."]}}